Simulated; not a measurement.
{"formula": "Mg5MnI12", "space_group": "C2/m", "property": "Bader charges", "method": {"name": "r²SCAN+U+rVV10 (U = 1.7 eV on Mn), with Bader's analysis of the density", "program": "our DFT code", "known_error": "In our tests on over 100 crystals, our DFT code's and VASP's mean charges of an element differed by 0.01 e in the median, and by about 0.3 e at most, in perchlorates, where our DFT code's match a calculation with all the electrons."}, "notes": ["Sites are numbered by element in the order of the structure's list, and are given only where an element's atoms differ by 0.05 e or more.", "A Bader charge is not an oxidation state: in a salt it's usually smaller, and in an alloy it also counts how the atoms share the space.", "Our own script averages the atoms' charges, and gives any maximum of the density on a bond between two like atoms of a non-metal or metalloid to those atoms.", "The values leave out spin–orbit coupling.", "The remaining notes are on the crystal's structure and ground state.", "In our tests on five chlorides and bromides, the gap in r²SCAN with a U was up to 1.5 eV too narrow.", "With spin–orbit coupling a gap in r²SCAN+U+rVV10 is usually too narrow, so it needn't be nearer the real one than the gap without.", "r²SCAN+U+rVV10 can choose the wrong magnetic order, or give one to a crystal that really has none."], "caution": "The crystal's structure or ground state is in some doubt; see the notes after the results.", "values": {"mean_charges_e": {"Mg": 1.68, "Mn": 1.22, "I": -0.8}, "charges_of_unlike_sites_e": {"I1": -0.76, "I2": -0.84, "I3": -0.76, "I4": -0.84}, "mean_basin_volumes_Å3": {"Mg": 6.5, "Mn": 13.6, "I": 47.4}}, "structure": {"cell": {"a": 7.191, "b": 12.459, "c": 13.974, "beta": 99.87}, "sites": [["Mg", "2a", 0, 0, 0], ["Mg", "4g", 0, 0.3333, 0], ["Mg", "4h", 0, 0.1667, 0.5], ["Mn", "2d", 0, 0.5, 0.5], ["I", "4i", 0.2072, 0, 0.6211], ["I", "4i", 0.3737, 0, 0.1213], ["I", "8j", 0.2069, 0.3334, 0.6211], ["I", "8j", 0.1263, 0.1667, 0.8788]], "relaxed_in": "r²SCAN+U+rVV10 (U = 1.7 eV on Mn)", "starting_structure": "a calculated one from the Alexandria database"}, "ground_state": {"method": "r²SCAN+U+rVV10", "program": "our DFT code", "energy_above_hull_meV_per_atom": 0, "magnetic_order": "antiferromagnetic", "kind_of_order_is_decided_in_this_method": false}, "notes_on_the_results": {"notes": ["The remaining notes are on the crystal's structure and ground state.", "The magnetic order is undecided, since the lowest states are too close to rank with confidence. The spins lie 7.2 Å or more apart and hardly couple, so they would be paramagnetic at all but the lowest temperatures.", "The ground state's band edges weren't searched for again with spin–orbit coupling, so its gap with that may be too wide."]}, "run_times": {"this_property": ["Our DFT code, r²SCAN+U+rVV10 single point with Bader charges (36 atoms, 40 k-points, spin-polarised): 4.5 min on 16 vCPUs (Intel Xeon)."]}}